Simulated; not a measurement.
{"formula": "Y7CuS5", "space_group": "Cmcm", "property": "Bader charges", "method": {"name": "r²SCAN, with Bader's analysis of the density", "program": "our DFT code", "known_error": "In our tests on over 100 crystals, our DFT code's and VASP's mean charges of an element differed by 0.01 e in the median, and by about 0.3 e at most, in perchlorates, where our DFT code's match a calculation with all the electrons."}, "notes": ["Sites are numbered by element in the order of the structure's list, and are given only where an element's atoms differ by 0.05 e or more.", "A Bader charge is not an oxidation state: in a salt it's usually smaller, and in an alloy it also counts how the atoms share the space.", "Our own script averages the atoms' charges, and gives any maximum of the density on a bond between two like atoms of a non-metal or metalloid to those atoms.", "Electrons between the atoms, as in an electride, count as an atom's unless the density has a maximum there."], "values": {"mean_charges_e": {"Y": 1.57, "Cu": -2.39, "S": -1.72}, "charges_of_unlike_sites_e": {"Y1": 1.41, "Y2": 1.66, "Y3": 1.38, "Y4": 1.75, "S1": -1.66, "S2": -1.71, "S3": -1.76}, "mean_basin_volumes_Å3": {"Y": 17.4, "Cu": 36.0, "S": 26.9}}, "structure": {"cell": {"a": 3.887, "b": 12.817, "c": 23.478}, "sites": [["Y", "4c", 0, 0.4629, 0.25], ["Y", "8f", 0, 0.0896, 0.6107], ["Y", "8f", 0, 0.1874, 0.1772], ["Y", "8f", 0, 0.3629, 0.5371], ["Cu", "4c", 0, 0.7964, 0.25], ["S", "4a", 0, 0, 0], ["S", "8f", 0, 0.2755, 0.0705], ["S", "8f", 0, 0.4516, 0.6416]], "relaxed_in": "r²SCAN", "starting_structure": "a calculated one from the Alexandria database"}, "ground_state": {"method": "r²SCAN", "program": "our DFT code", "energy_above_hull_meV_per_atom": 3, "magnetic_order": "none"}, "run_times": {"this_property": ["Our DFT code, r²SCAN single point with Bader charges (26 atoms, 216 k-points): 55 s on 16 vCPUs (AMD EPYC)."]}}